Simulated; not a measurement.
{"formula": "Sc3Ni4Ge4", "space_group": "Immm", "property": "surface energy and work function", "of": {"face": "(1 2 1)", "termination": "Ni, with Ge at 0.16 Å beneath it as cut"}, "method": {"name": "r²SCAN on a slab", "program": "dft", "known_error": "In our r²SCAN tests, work functions were 0.2 eV too low on average and up to 0.7 (37 faces of 16 crystals), and five elements' mean surface energies within 21% of measurement; compounds' are untested."}, "notes": ["The slab has no spin, so any moment that Ni would take up at the face is left out.", "The surface stress is rough: in our test on one face of a metal, it went from 0.8 to 1.9 N/m with the mesh and the thickness.", "The slab is bare and stoichiometric. A learned potential (PET-OMat) chose its cut and starting positions, from which r²SCAN relaxed it. A reconstruction may have been missed, and no other thickness was tried."], "values": {"surface_energy_J_per_m2": 1.46, "work_function_eV": 4.24, "tensile_surface_stress_averaged_over_directions_N_per_m": 0.5, "outer_atoms_move_out_from_slab_middle_A": {"Ni": -0.29}}, "structure": {"cell": {"a": 3.89, "b": 6.574, "c": 12.84}, "sites": [["Sc", "2a", 0, 0, 0], ["Sc", "4j", 0.5, 0, 0.373], ["Ni", "8l", 0, 0.3033, 0.3219], ["Ge", "4h", 0, 0.1954, 0.5], ["Ge", "4i", 0, 0, 0.2187]], "relaxed_in": "r²SCAN", "starting_structure": "a calculated one from the Materials Project", "slab": {"atoms": 55, "thickness_A": 12.3, "surface_cell": {"a": 7.47, "b": 9.28, "gamma": 106.0}}}, "ground_state": {"method": "r²SCAN", "program": "dft", "energy_above_hull_meV_per_atom": 0, "magnetic_order": "none"}, "notes_on_the_results": {"notes": ["The cut breaks 12.0 Sc–Ge (2.78 to 2.84 Å), 9.0 Ni–Ge (2.39 Å), 9.0 Sc–Ni (2.82 to 2.86 Å), 6.0 Ni–Ni (2.59 to 2.77 Å), 6.0 Sc–Sc (3.67 Å) and 1.5 Ge–Ge (2.57 Å) bonds per nm², for the two new faces together."]}, "run_times": {"this_property": ["The learned potential PET-OMat, first guess at the structure, which DFT may not use (11 atoms): 12 s on 4 vCPUs (AMD EPYC).", "The learned potential PET-OMat, screening and relaxations of candidate slabs, 3 runs (at most 112 atoms): from 47 s (1 face) to 5.4 min (13 faces) on 16 vCPUs (AMD EPYC), summing to 7.3 min.", "r²SCAN relaxation in a fixed cell, 3 runs (cell with vacuum, 5 steps): from 36 s (22 atoms, 60 k-points) to 93 s (55 atoms, 20 k-points) on 16 vCPUs (AMD EPYC), summing to 3.1 min.", "r²SCAN single point, 5 runs: from 37 s (11 atoms, 1,296 k-points) to 1.8 min (55 atoms, 48 k-points, cell with vacuum) on 16 vCPUs, summing to 6.1 min.", "r²SCAN single point (11 atoms, 1,386 k-points): 4.2 min on 4 vCPUs (Intel Xeon Platinum 8488C).", "Together these used 4.7 vCPU-hours.", "These runs were for 3 cuts of its faces together."]}}